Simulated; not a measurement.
{"formula": "Ca2Ge", "space_group": "Pnma", "property": "orbital make-up of the electronic states", "method": {"name": "r²SCAN, with Löwdin's projections of the states", "program": "our DFT code", "known_error": "In our tests on 61 crystals, our DFT code and VASP agreed within 0.05 eV on a centre and 1 point on a share nine times in ten, but another choice of orbitals often changes a share by 10 to 60% of itself, and typically moves a centre by 0.1 eV, or by 0.3 for an early metal's d and 0.7 for a metal's p."}, "notes": ["Our DFT code projects the states on free atoms' orbitals, made orthogonal by Löwdin's method, and our own script averages over energy, so counts and shares are approximate.", "A shell's centre is the mean energy of the middle 80% of its filled states, over all its element's atoms, and its marks are the means around their 10% and 90% points. Its count includes its share of the bonds, so a formally empty shell has one too.", "Energies are from the valence-band top, and states are counted down to −17 eV. A shell may have gaps between its marks, so its centre is a mean and needn't be a level. Weight in a distant band can pull a mark far out, and the centre too.", "The shares of the highest filled and the lowest empty state are means over any states that are degenerate with them. Those within 0.3 eV can differ, since a flatter band nearby can outweigh that state.", "The rest of the states lies in shells that aren't named, such as most elements' outer s, or in no orbital, as between the atoms. Most metals' empty p shells aren't projected on, so their neighbours' counts and shares take in part of that weight.", "The empty d shell of Ca is projected on for the shares, and not for the counts.", "The d shell of Ca is wide enough to take in part of the neighbours' states, so its weight in the filled states can be too high."], "structure": {"cell": {"a": 7.654, "b": 4.832, "c": 9.015}, "sites": [["Ca", "4c", 0.0188, 0.25, 0.1768], ["Ca", "4c", 0.1531, 0.25, 0.5757], ["Ge", "4c", 0.2536, 0.25, 0.8965]], "relaxed_in": "r²SCAN", "starting_structure": "a calculated one from the Materials Project"}, "values": {"filled_shells": {"Ge 4s": {"electrons_per_atom": 1.7, "centre_eV": -7.53, "lower_mark_eV": -7.9, "upper_mark_eV": -6.3}, "Ge 4p": {"electrons_per_atom": 4.5, "centre_eV": -1.22, "lower_mark_eV": -2.4, "upper_mark_eV": -0.5}}, "shares_within_0.3_eV_of_the_valence_band_top_percent": {"Ge 4p": 64, "Ca 3d": 32, "Ge 4s": 1, "the rest": 3}, "shares_within_0.3_eV_of_the_conduction_band_bottom_percent": {"Ca 3d": 76, "Ge 4p": 5, "the rest": 19}, "shares_of_the_highest_filled_state_percent": {"Ge 4p": 64, "Ca 3d": 35, "the rest": 2}, "shares_of_the_lowest_empty_state_percent": {"Ca 3d": 79, "Ge 4p": 1, "the rest": 20}}, "ground_state": {"method": "r²SCAN", "program": "our DFT code", "energy_above_hull_meV_per_atom": 0, "magnetic_order": "none"}, "notes_on_the_results": {"notes": ["The remaining notes are on the crystal's structure and ground state.", "At its size, the gap in r²SCAN is typically 20 to 40% too narrow, by our tests, and can be under half the real one."]}, "run_times": {"this_property": ["Our DFT code, r²SCAN single point with density of states, 2 runs (12 atoms, 96 k-points, 576-point k-mesh for the density of states): 24 to 26 s each on 16 vCPUs (AMD EPYC).", "Of these, the runs added for the analysis of the shells used 6.4 vCPU-minutes.", "Of these, the runs added for the analysis of the band edges used 6.9 vCPU-minutes."]}}